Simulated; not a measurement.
{"material": "amorphous SiO₂/largely crystalline HfO₂ with an oxide layer of 75% Ti and 25% Tc", "family": "dipole layers between amorphous silica and largely crystalline hafnia", "design": {"dopant": "Tc", "codopant": "Ti", "share": 75}, "added_cations_1e14_per_cm2": {"Tc": 1.81, "Ti": 5.44}, "method": "Learned potentials made this structure. NEP89 quenched the two films, and PET-MAD relaxed them, and then, with every mass set to 25 u, melted the middle of the stack at 5000 K, held it at 3200 K for 4.5 ps, cooled it to 1400 K in 9 ps and then to 100 K, and relaxed it. r²SCAN at 500 eV (PAW, Γ point, dipole correction) then relaxed it for up to 12 steps, towards 0.12 eV/Å. Atoms tagged 0 stayed where the potentials put them, and those tagged 2 moved as one body. The undoped stacks' and crystalline oxides' values were calculated beforehand in the DFT code, with the same PAW files. A threshold shift is the vacuum step of a blank, which is the same stack with a layer of HfO₂, less this stack's. In trials with Tc alone, no chain of bonds joined the silica to the hafnia in 8 of 11 cells. The shift of such a cell is that of two separate faces with the oxide between them, and not of a bonded gate stack.", "check_against_measurements": "This method missed its check: for six elements, differences between mean shifts were 0.32 V off, where 0.25 was allowed and predicting no change gives 0.44. That supports a large change's direction, and not its size. The other quantities are unchecked. No measured shift was compared for Tc. Measured with Ti alone, in other stacks: about +0.25 V for 1 nm of its oxide (Maeng et al., Applied Physics Letters 96, 082905, 2010).", "limits": "There is no silicon channel, gate metal or fixed charge, and the layer was put at the interface by hand. The potentials have no explicit long-range electrostatics. PET-MAD's energies favour large dipoles more than r²SCAN's do, so it probably exaggerates differences between layers. The slab's free faces can set its gap. The melt's height is fixed by an assumed volume for each oxide, which the added thickness mostly repeats.", "note": "This is one small glass. Its step scatters from glass to glass by 0.6 to 1.2 V, depending on the layer, so only the mean of many is a prediction. A state's shares are as the DFT code divides it among the atoms, and another division would give other shares.", "zero_of_the_shifts": "The blank only adds HfO₂ to HfO₂, which should shift nothing, yet its vacuum step lies 0.26 ± 0.05 V from that of the stack with no layer, for an unknown cause. So the zero of these shifts is unsure by about that much, and those from the blank were mostly more negative than the measured ones.", "threshold_shift_of_all_cells_V": {"mean": -0.349, "standard_error": 0.079, "cells": 114, "mean_from_the_stack_with_no_layer": -0.101}, "r2SCAN": {"vacuum_step_hafnia_less_silica_eV": -0.733, "slab_gap_eV": 0.95, "highest_filled_state_shares": {"Si": 0.0, "O": 0.93, "Hf": 0.06, "Tc": 0.0, "Ti": 0.0}, "lowest_empty_state_shares": {"Si": 0.01, "O": 0.44, "Hf": 0.01, "Tc": 0.49, "Ti": 0.04}, "threshold_shift_V": -1.359, "largest_force_left_eV_per_angstrom": 0.12, "dopants": {"Tc": {"effective_coordination_number": 4.0, "oxygen_bond_angstrom": 1.746, "share_of_its_oxygens_on_Si": 0.22, "share_of_its_oxygens_on_Hf": 0.33}, "Ti": {"effective_coordination_number": 4.28, "oxygen_bond_angstrom": 1.869, "share_of_its_oxygens_on_Si": 0.33, "share_of_its_oxygens_on_Hf": 0.58}}, "Si_O_Si_bridges": 43, "oxygens_on_one_Si": 10, "O_O_bonds": 0}, "structure_from_the_learned_potentials": {"cell_angstrom": [10.5, 10.5, 30.0], "elements": "Si O Si Si Si O O O O Si O O Si O O O O O Si O O Si O O Si Si O Si O Si O O O O Si O O Si O Si O O O Si Si O Si Si Si O Si O O O Si O O O O O O O O Si O O O O O Si O O O Hf Hf Hf Hf Hf Hf O Hf O Hf O O O O O Hf Hf O O O O Hf O O O Hf O O O O O Hf O O O O Hf Hf Hf Hf O O O O O O O O Hf O Hf O O O Hf O O O O Hf O O O O Hf O Hf O O Hf O O O O Tc O Ti O O O O Ti O O Ti O O O O Ti O O O O O Tc Ti Ti", "tags": "111101100011101111100011001001100010010001111001001111000110010000110111121221211111212122211222211112121211212212112211112112211122112222221222111111111111111111111111111", "positions_angstrom": [[10.077, 8.841, 11.634], [9.023, 10.047, 11.989], [6.373, 7.871, 12.261], [2.619, 7.826, 9.51], [8.864, 7.868, 6.49], [5.463, 1.112, 20.753], [0.574, 4.644, 11.974], [5.533, 2.681, 6.827], [7.373, 4.471, 6.187], [2.384, 2.802, 9.042], [3.374, 10.211, 12.584], [9.163, 3.824, 10.414], [5.079, 5.116, 11.787], [10.433, 10.126, 8.718], [3.268, 9.327, 9.577], [8.69, 1.138, 9.917], [9.635, 8.18, 10.197], [3.125, 1.558, 9.785], [8.225, 7.551, 9.645], [9.747, 3.645, 5.538], [7.304, 3.575, 8.631], [9.928, 2.061, 5.918], [5.3, 6.707, 11.883], [0.989, 9.63, 11.856], [4.35, 5.27, 8.947], [6.373, 3.944, 7.337], [2.031, 7.192, 10.908], [0.784, 9.171, 7.706], [3.167, 4.187, 8.828], [3.337, 5.005, 13.963], [10.242, 2.0, 11.838], [6.188, 0.344, 5.808], [8.029, 0.079, 7.654], [1.421, 7.861, 8.391], [0.059, 3.399, 11.076], [2.064, 2.247, 7.579], [4.922, 0.519, 8.161], [6.444, 2.556, 12.982], [10.311, 8.581, 6.569], [8.949, 4.845, 6.32], [3.718, 6.763, 9.026], [1.827, 8.825, 14.27], [6.833, 7.382, 13.747], [8.495, 4.542, 9.165], [4.066, 0.261, 9.504], [1.906, 10.106, 7.022], [2.13, 1.106, 6.446], [8.923, 1.099, 11.509], [5.07, 1.144, 6.661], [5.334, 5.141, 7.678], [4.889, 0.084, 12.261], [5.789, 9.331, 12.67], [5.151, 0.295, 10.689], [8.012, 5.957, 9.763], [7.746, 10.481, 6.048], [3.649, 1.097, 5.862], [9.071, 6.394, 5.814], [5.194, 4.793, 10.225], [6.102, 4.041, 12.49], [9.815, 1.931, 7.547], [0.899, 1.515, 5.447], [5.236, 1.489, 13.024], [9.45, 4.824, 7.877], [9.256, 0.728, 8.486], [8.181, 7.773, 7.974], [7.981, 8.925, 5.608], [3.585, 4.799, 12.341], [7.672, 1.838, 12.224], [8.751, 1.072, 5.331], [1.89, 10.02, 13.171], [7.202, 8.086, 10.836], [1.077, 3.124, 9.885], [0.169, 6.698, 19.019], [7.167, 9.225, 24.24], [7.22, 4.618, 17.273], [8.917, 6.641, 23.141], [5.414, 1.389, 23.139], [3.772, 5.056, 20.469], [5.414, 6.638, 23.142], [2.992, 3.54, 14.541], [7.398, 9.877, 17.461], [0.003, 7.418, 15.232], [0.18, 5.167, 20.526], [5.629, 3.48, 17.194], [1.913, 0.02, 24.61], [9.093, 3.78, 20.662], [0.17, 5.232, 22.662], [1.899, 6.424, 20.981], [0.166, 9.228, 24.241], [1.914, 6.639, 23.146], [0.162, 10.481, 22.657], [1.899, 1.178, 21.044], [9.039, 8.746, 17.52], [3.663, 10.476, 22.655], [0.166, 3.975, 24.243], [7.166, 2.502, 22.851], [1.913, 2.826, 24.666], [3.276, 0.728, 15.966], [4.211, 9.708, 16.899], [1.74, 9.171, 20.42], [8.908, 6.348, 20.997], [8.916, 8.076, 24.668], [1.88, 3.831, 20.887], [5.414, 0.018, 24.612], [6.904, 10.055, 20.605], [0.166, 7.758, 22.851], [7.749, 0.691, 19.056], [5.498, 6.15, 21.05], [8.913, 0.018, 24.616], [3.658, 10.262, 20.453], [8.916, 1.39, 23.14], [3.666, 9.225, 24.239], [8.759, 7.614, 19.144], [1.915, 8.079, 24.669], [7.548, 5.894, 18.83], [9.16, 4.342, 16.628], [7.167, 10.475, 22.655], [3.664, 7.751, 22.854], [6.589, 6.229, 16.299], [5.207, 9.12, 20.888], [9.112, 9.108, 20.475], [0.151, 10.428, 20.604], [0.165, 2.509, 22.848], [5.135, 2.39, 18.801], [3.543, 9.071, 18.654], [7.166, 7.752, 22.852], [8.912, 5.267, 24.612], [2.094, 7.572, 19.171], [8.924, 1.166, 21.114], [4.606, 5.744, 14.572], [5.415, 2.826, 24.665], [3.661, 5.224, 22.659], [7.136, 4.882, 20.565], [3.389, 3.594, 18.931], [7.163, 5.226, 22.657], [3.664, 2.502, 22.852], [5.413, 5.267, 24.615], [3.664, 3.974, 24.242], [8.917, 2.826, 24.668], [1.912, 1.391, 23.137], [6.962, 8.707, 19.008], [5.416, 8.077, 24.666], [7.165, 3.973, 24.24], [1.915, 5.268, 24.622], [10.261, 7.465, 12.528], [0.113, 1.462, 19.199], [9.797, 2.284, 14.472], [8.385, 1.645, 15.08], [1.613, 5.801, 16.421], [1.162, 6.336, 12.256], [6.018, 8.964, 16.18], [6.992, 2.718, 14.558], [3.706, 7.911, 15.802], [0.577, 3.996, 18.757], [1.947, 2.558, 19.573], [1.506, 8.341, 17.157], [8.167, 0.067, 14.549], [0.432, 4.314, 16.986], [5.418, 3.767, 20.367], [1.126, 2.761, 16.39], [5.558, 0.507, 17.719], [3.358, 1.237, 19.045], [2.268, 1.966, 15.184], [7.423, 3.279, 18.95], [8.44, 1.441, 16.786], [2.068, 6.114, 13.9], [1.488, 0.916, 13.89], [3.506, 6.291, 18.963], [1.625, 7.474, 15.65], [8.878, 2.198, 19.58], [5.638, 7.207, 15.219]]}, "structure_after_r2SCAN": {"cell_angstrom": [10.5, 10.5, 30.0], "elements": "Si O Si Si Si O O O O Si O O Si O O O O O Si O O Si O O Si Si O Si O Si O O O O Si O O Si O Si O O O Si Si O Si Si Si O Si O O O Si O O O O O O O O Si O O O O O Si O O O Hf Hf Hf Hf Hf Hf O Hf O Hf O O O O O Hf Hf O O O O Hf O O O Hf O O O O O Hf O O O O Hf Hf Hf Hf O O O O O O O O Hf O Hf O O O Hf O O O O Hf O O O O Hf O Hf O O Hf O O O O Tc O Ti O O O O Ti O O Ti O O O O Ti O O O O O Tc Ti Ti", "tags": "111101100011101111100011001001100010010001111001001111000110010000110111121221211111212122211222211112121211212212112211112112211122112222221222111111111111111111111111111", "positions_angstrom": [[10.132, 8.827, 11.653], [9.079, 10.044, 11.966], [6.454, 7.882, 12.264], [2.62, 7.828, 9.514], [8.864, 7.868, 6.49], [5.739, 1.121, 20.77], [0.633, 4.654, 11.984], [5.533, 2.681, 6.827], [7.373, 4.471, 6.187], [2.384, 2.802, 9.042], [3.419, 10.197, 12.533], [9.186, 3.853, 10.422], [5.172, 5.104, 11.78], [10.433, 10.126, 8.718], [3.263, 9.333, 9.575], [8.708, 1.158, 9.915], [9.684, 8.151, 10.211], [3.141, 1.567, 9.79], [8.261, 7.556, 9.645], [9.747, 3.645, 5.538], [7.304, 3.575, 8.631], [9.928, 2.061, 5.918], [5.413, 6.69, 11.894], [1.032, 9.617, 11.923], [4.35, 5.27, 8.947], [6.373, 3.944, 7.337], [2.05, 7.208, 10.926], [0.784, 9.171, 7.706], [3.167, 4.187, 8.828], [3.449, 5.041, 13.974], [10.271, 2.019, 11.842], [6.188, 0.344, 5.808], [8.029, 0.079, 7.654], [1.421, 7.861, 8.391], [0.083, 3.423, 11.083], [2.064, 2.247, 7.579], [4.922, 0.519, 8.161], [6.494, 2.535, 12.979], [10.311, 8.581, 6.569], [8.949, 4.845, 6.32], [3.718, 6.763, 9.026], [1.973, 8.895, 14.36], [6.967, 7.413, 13.738], [8.497, 4.547, 9.168], [4.073, 0.262, 9.508], [1.906, 10.106, 7.022], [2.13, 1.106, 6.446], [8.972, 1.097, 11.501], [5.07, 1.144, 6.661], [5.334, 5.141, 7.678], [4.932, 0.074, 12.238], [5.835, 9.328, 12.67], [5.19, 0.274, 10.664], [8.014, 5.966, 9.761], [7.746, 10.481, 6.048], [3.649, 1.097, 5.862], [9.071, 6.394, 5.814], [5.218, 4.801, 10.212], [6.205, 4.024, 12.462], [9.815, 1.931, 7.547], [0.899, 1.515, 5.447], [5.27, 1.487, 12.991], [9.45, 4.824, 7.877], [9.256, 0.728, 8.486], [8.181, 7.773, 7.974], [7.981, 8.925, 5.608], [3.692, 4.793, 12.36], [7.726, 1.796, 12.253], [8.751, 1.072, 5.331], [1.97, 10.022, 13.213], [7.246, 8.121, 10.823], [1.078, 3.128, 9.878], [0.421, 6.69, 19.084], [7.431, 9.232, 24.311], [7.474, 4.602, 17.348], [9.181, 6.648, 23.212], [5.678, 1.396, 23.21], [4.034, 5.068, 20.537], [5.678, 6.645, 23.213], [3.109, 3.589, 14.581], [7.58, 9.816, 17.531], [0.223, 7.475, 15.27], [0.434, 5.167, 20.6], [5.905, 3.447, 17.261], [2.177, 0.026, 24.681], [9.377, 3.774, 20.711], [0.434, 5.239, 22.733], [2.154, 6.434, 21.05], [0.43, 9.234, 24.312], [2.178, 6.646, 23.217], [0.426, 10.488, 22.728], [2.169, 1.189, 21.109], [9.202, 8.677, 17.52], [3.927, 10.483, 22.726], [0.43, 3.982, 24.314], [7.43, 2.509, 22.922], [2.177, 2.832, 24.737], [3.471, 0.755, 15.966], [4.387, 9.736, 16.962], [2.002, 9.18, 20.503], [9.16, 6.345, 21.049], [9.18, 8.083, 24.739], [2.131, 3.843, 20.953], [5.678, 0.024, 24.682], [7.182, 10.076, 20.675], [0.43, 7.764, 22.922], [8.001, 0.665, 19.076], [5.764, 6.155, 21.105], [9.177, 0.025, 24.686], [3.923, 10.255, 20.522], [9.18, 1.396, 23.212], [3.93, 9.232, 24.31], [9.008, 7.602, 19.192], [2.179, 8.086, 24.74], [7.779, 5.895, 18.877], [9.405, 4.327, 16.714], [7.431, 10.482, 22.726], [3.928, 7.758, 22.924], [6.823, 6.154, 16.248], [5.481, 9.144, 20.964], [9.411, 9.109, 20.488], [0.422, 10.431, 20.685], [0.429, 2.516, 22.919], [5.389, 2.38, 18.88], [3.77, 9.066, 18.712], [7.43, 7.759, 22.923], [9.176, 5.274, 24.684], [2.331, 7.57, 19.258], [9.146, 1.146, 21.174], [4.727, 5.781, 14.572], [5.679, 2.832, 24.736], [3.925, 5.231, 22.73], [7.385, 4.899, 20.638], [3.662, 3.587, 19.018], [7.427, 5.233, 22.728], [3.928, 2.509, 22.923], [5.677, 5.274, 24.686], [3.928, 3.981, 24.314], [9.181, 2.833, 24.739], [2.176, 1.398, 23.208], [7.203, 8.688, 19.102], [5.68, 8.083, 24.737], [7.429, 3.98, 24.312], [2.179, 5.275, 24.693], [10.289, 7.458, 12.558], [0.358, 1.468, 19.272], [9.844, 2.2, 14.496], [8.418, 1.553, 15.057], [1.825, 5.832, 16.481], [1.204, 6.352, 12.303], [6.146, 8.875, 16.266], [7.035, 2.655, 14.56], [3.786, 7.92, 15.842], [0.864, 4.008, 18.798], [2.216, 2.557, 19.649], [1.64, 8.386, 17.265], [8.207, -0.028, 14.533], [0.675, 4.295, 17.038], [5.681, 3.779, 20.428], [1.286, 2.718, 16.421], [5.762, 0.48, 17.742], [3.598, 1.221, 19.092], [2.434, 1.974, 15.197], [7.681, 3.269, 19.027], [8.506, 1.388, 16.76], [2.176, 6.132, 13.9], [1.617, 0.953, 13.906], [3.734, 6.286, 19.023], [1.822, 7.515, 15.774], [9.123, 2.188, 19.654], [5.839, 7.175, 15.245]]}, "run_times": ["melt and quench of 2 cells with the learned potential PET-MAD, 64 runs (171 atoms): 2,274 to 5,690 s each on 4 vCPUs (AMD EPYC, Intel Xeon).", "r²SCAN relaxation, 128 runs (171 atoms): 137 to 883 s each on 16 vCPUs (AMD EPYC, Intel Xeon).", "HSE06 single point, 3 runs (171 atoms): 1,009 to 1,162 s each on 16 vCPUs (AMD EPYC)."]}